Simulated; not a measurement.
{"formula": "MgTlBi", "space_group": "Pnma", "property": "relaxed structure and formation energy", "method": {"name": "r²SCAN+rVV10", "program": "dft"}, "notes": ["The hull is built from a list of measured and predicted phases of these elements, in the same method. Most of those were relaxed by a learned potential and then loosely by DFT, which in a few left the potential's cell as it was.", "Without spin–orbit coupling, which lowers free atoms of Tl, Pb, Bi and Po, the cohesive energy is too high.", "The formation energy is relative to hcp Mg, hcp Tl and rhombohedral Bi.", "Without spin–orbit coupling, the gap in r²SCAN+rVV10 of a compound of Pb, Bi or Po can be far wider than the real one, as it is in PbTe and Bi₂Te₃.", "With spin–orbit coupling a gap in r²SCAN+rVV10 is usually too narrow, so it needn't be nearer the real one than the gap without."], "caution": "Some of these results are doubtful; see the notes after them.", "structure": {"cell": {"a": 8.95, "b": 4.888, "c": 8.114}, "sites": [["Mg", "4c", 0.1339, 0.25, 0.071], ["Tl", "4c", 0.0144, 0.25, 0.6541], ["Bi", "4c", 0.3035, 0.25, 0.379]], "relaxed_in": "r²SCAN+rVV10", "before_relaxation": {"source": "a calculated one from the Open Quantum Materials Database", "space_group": "Pnma", "cell": {"a": 8.395, "b": 5.015, "c": 8.594}, "sites": [["Mg", "4c", 0.1419, 0.25, 0.0776], ["Tl", "4c", 0.0065, 0.25, 0.6864], ["Bi", "4c", 0.2796, 0.25, 0.4011]]}}, "values": {"formation_energy_eV_per_atom": -0.199, "energy_above_hull_meV_per_atom": 0, "cohesive_energy_eV_per_atom": 2.44, "band_gap_eV": 0.24, "gap_is_direct": false, "least_direct_gap_eV": 0.57, "density_g_per_cm3": 8.19, "volume_Å3_per_atom": 29.58, "magnetic_order": "none", "formation_energy_with_spin_orbit_eV_per_atom": -0.16, "band_gap_with_spin_orbit_eV": 0.0, "states_at_fermi_level_with_spin_orbit_per_eV_per_atom": null, "dimensions_of_bonding": 3, "is_polar": false, "nearest_neighbours_Å": {"Mg–Bi": 2.92, "Tl–Bi": 3.42}, "neighbours": {"Mg": "4 Bi (1 at 2.92, 2 at 2.95 and 1 at 2.98 Å) and 3 Tl (1 at 3.55 and 2 at 3.56 Å)", "Tl": "5 Bi (1 at 3.42, 2 at 3.46 and 2 at 3.76 Å), 2 Tl at 3.51 Å and 3 Mg (1 at 3.55 and 2 at 3.56 Å)", "Bi": "4 Mg (1 at 2.92, 2 at 2.95 and 1 at 2.98 Å) and 5 Tl (1 at 3.42, 2 at 3.46 and 2 at 3.76 Å)"}, "shortest_distances_of_other_pairs_Å": {"Mg–Mg": 3.61}, "lowest_mixture_of_other_formulas": [{"formula": "Mg3Bi2", "space_group": "P-3m1", "share_of_atoms": 0.556, "formation_energy_eV_per_atom": -0.31, "structure_is_from": "the Materials Project"}, {"formula": "Tl3Bi", "space_group": "P6_3/mmc", "share_of_atoms": 0.444, "formation_energy_eV_per_atom": -0.031, "structure_is_from": "the Materials Project"}], "energy_above_that_mixture_meV_per_atom": -12}, "notes_on_the_results": {"notes": ["DFT reaches this structure both by itself and after a learned potential has taken the relaxation's first steps. No distortion of lower symmetry was looked for, except any that an order of spins or orbitals brings, so the crystal may be unstable against one.", "The values with spin–orbit coupling rest on a further run, with no atom moved. All the others leave it out. In our tests on four compounds of Pb, formation energies lay 0.12 eV per atom below measured enthalpies on average without the coupling, and 0.03 below with it. Its states at the Fermi level have no value with spin–orbit coupling, since the mesh of k-points doesn't resolve so few.", "With a gap as narrow as this crystal's, r²SCAN+rVV10 can put the wrong valley lowest, as it does in Ge.", "Another structure of this formula, one from Alexandria in space group P4/nmm, lies 3 meV per atom above the crystal, which counts as a tie, and its volume is about 2% larger.", "No moments survive from a start with parallel spins.", "The band gap is indirect, from a point near k = (0.24, 0.23, 0) to a point near k = (0, 0.45, 0.35). The least direct gap lies at a point near k = (0, 0.42, 0.3). Here k is in the reciprocal axes of the conventional cell.", "With spin–orbit coupling it has no gap, as the valence and conduction bands overlap by at least 0.03 eV."], "on_the_method": {"known_error": "On compounds with a large volume per atom in our tests, it missed measured formation enthalpies by 0.06 eV per atom and volumes by 1.7% on average. Its competing phases and elements may have used any of our builds. Put on one zero, their energies agreed within 0.13 meV per atom in nine of ten, but about one magnetic run in fifty ended in another state."}}, "run_times": {"relaxation_and_ground_state": ["The learned potential PET-MAD, first guess at the structure, which DFT may not use (12 atoms): 13 s on 4 vCPUs (Intel Xeon).", "r²SCAN+rVV10 single point, 3 runs (12 atoms): from 14 s (45 k-points) to 24 s (24 k-points, spin-polarised) on 4 vCPUs (Intel Xeon), summing to 60 s.", "r²SCAN+rVV10 relaxation, 4 runs (12 atoms): from 11 s (54 k-points, 7 steps) to 15 s (45 k-points, 7 steps) on 16 vCPUs (Intel Xeon), summing to 51 s.", "r²SCAN+rVV10 relaxation (12 atoms, 24 k-points, 6 steps): 28 s on 4 vCPUs (Intel Xeon).", "r²SCAN+rVV10 single point with band energies, 4 runs (12 atoms, 60 k-points): from 7 s (bands at 30 k-points) to 16 s (bands at 54 k-points) on 16 vCPUs (Intel Xeon), summing to 49 s.", "r²SCAN+rVV10 single point with band energies (12 atoms, 60 k-points, bands at 20 k-points): 23 s on 4 vCPUs (Intel Xeon).", "r²SCAN+rVV10+SOC single point with band energies (12 atoms, 45 k-points, bands at 17 k-points): 14 s on 16 vCPUs (Intel Xeon).", "r²SCAN+rVV10+SOC single point with density of states (12 atoms, 54 k-points, 432-point k-mesh for the density of states): 33 s on 16 vCPUs (Intel Xeon).", "Together these used 47 vCPU-minutes."]}}